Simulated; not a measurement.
{"molecule": "AlMe2(OtBu)", "what": "The cross section and rate for the ionisation of (tert-butoxo)dimethylaluminium by electrons, with its polarisability, in the gas", "formula": "C6H15AlO", "ligands": {"Me": "methyl", "OtBu": "tert-butoxo"}, "about": "Each species is calculated as one molecule in vacuum, in its lowest form found. Molecules are chosen to fill series, and some have never been made.", "series": ["The ions of MMe2(OtBu), in the gas", "The ions of Al(OtBu)X2, in the gas", "The ions of AlMe2X, in the gas"], "method": {"structure": "The lowest form found of the neutral, a singlet, from starts that the learned potential OrbMol-v2 proposed. It was relaxed in ωB97X-D3(BJ), in PySCF.", "cross_section": "The binary-encounter-Bethe (BEB) model of Kim and Rudd (Phys. Rev. A 50, 3954), a formula with no fitted constant, on the binding and kinetic energies of Hartree–Fock orbitals from PySCF 2.15.1. Those are in def2-TZVP. The level with the largest share (82%) of the orbital that ωB97X-D3(BJ)'s ion lacks is moved to ωB97M-V's vertical ionisation energy, as is any that lies above that, and the others keep Hartree–Fock's energies, which are often too deep. The rates depend strongly on those levels, so they're rougher than the peak. It's the total over all the ions that a collision gives, but leaves out excitation followed by autoionisation. Orbitals of like energies are listed together. Atoms beyond Ne have that basis uncontracted, and SBKJC core potentials, after Huo and Kim (Chem. Phys. Lett. 319, 576). Ionisation from those cores is left out.", "on_G₀W₀'s_levels": "The same sum, on ωB97X-D3(BJ)'s orbitals in that basis, with their binding energies from PySCF's G₀W₀ (density-fitted, by analytic continuation), and with no level moved. Each estimates a band of the photoelectron spectrum, without spin–orbit coupling, though beyond about 20 eV a real band often breaks up into satellites. Levels that DFT puts deeper than 40 eV only keep DFT's energies, and are marked so. A level's make-up is Löwdin's, in the free atoms' orbitals.", "dipole_and_polarisability": "ωB97M-V without its VV10 term, in PySCF, with all electrons in x2c-TZVPPall and diffuse functions. The polarisability is the electronic part alone, from the dipole in small static fields."}, "checks_against_measurements": ["On 13 measured peak cross sections of main-group molecules (etchants, CO2 and halides of Si, Ga, Ge and Sn), BEB on Hartree–Fock's levels is off by a mean of 1.54 Å² (20.6%), and it misses the limits that were set beforehand (20% in values, 50% in their differences, and 85% of those with the right sign). Its mean signed error is -9.8%, and its largest is 3.71 Å². Its differences between related molecules are 38% off, and 10 of the 11 that are clearly not zero have the right sign. On those 13, BEB on G₀W₀'s levels is off by 22.7%, and misses the limits too. On 7 more (alcohols, oxides of nitrogen and C2H2), which are too few to judge, the two are off by 12.5% and 20.6%, or 16.1% and 19.5% with a rough value for SiMe4.", "The rates, and the cross sections away from the peak, aren't checked.", "On 240 measured photoelectron bands up to 20 eV, of 50 small closed-shell molecules with no metal (matched in order), G₀W₀ is off by a mean of 0.24 eV (1.6%) and at most 1.0 eV, which passes the limit of 3% that was set beforehand. On 58 measured first bands of closed shells, many with heavy atoms, G₀W₀ is off by a mean of 0.15 eV (1.3%) and at most 0.5 eV, which passes the limit of 3% that was set beforehand. Radicals' aren't checked.", "On 16 measured polarisabilities (of hydrides, halides, three metallocenes and OsO4), ωB97M-V is off by a mean of 0.31 Å³ (3.6%), which passes the limit of 6% that was set beforehand, as do its trends. It had no case like this one, so this counts as unchecked."], "vertical_ionisation_energy_eV": {"ωB97M-V": 9.49, "PBE0-D3(BJ)": 9.08, "r²SCAN-D4": 8.8, "B2GP-PLYP-D3(BJ)": 9.38, "CCSD(T)": 9.64}, "Hartree–Fock_orbitals_[binding_eV,kinetic_eV,electrons]": [[10.6, 32.0, 2, "moved to the ionisation energy"], [11.5, 49.3, 2], [11.6, 43.4, 2], [12.7, 28.2, 2], [13.5, 37.1, 4], [13.9, 28.5, 2], [14.4, 26.8, 8], [14.7, 25.3, 2], [15.1, 28.9, 4], [16.7, 30.5, 4], [17.4, 34.5, 2], [20.6, 42.4, 2], [24.8, 32.0, 4], [25.3, 34.6, 4], [28.6, 41.1, 2], [35.7, 67.1, 2], [305.2, 435.9, 12], [558.2, 794.4, 2]], "BEB_cross_section_Å²": {"10 eV": 0.0745, "12 eV": 0.45, "15 eV": 1.91, "20 eV": 6.59, "30 eV": 13.4, "50 eV": 19.2, "70 eV": 20.5, "100 eV": 20.0, "200 eV": 15.9, "500 eV": 9.32, "1000 eV": 5.64}, "its_peak": {"eV": 76, "Å²": 20.6}, "BEB_rate_coefficient_for_Maxwellian_electrons_m³_per_s": {"kT = 2 eV": {"value": 3.3e-16, "with_the_methods'_highest_and_lowest_ionisation_energies": [3.2e-16, 4.3e-16]}, "kT = 3 eV": {"value": 3.1e-15, "with_the_methods'_highest_and_lowest_ionisation_energies": [3e-15, 3.5e-15]}, "kT = 5 eV": {"value": 2.3e-14, "with_the_methods'_highest_and_lowest_ionisation_energies": [2.3e-14, 2.4e-14]}, "kT = 10 eV": {"value": 1.3e-13, "with_the_methods'_highest_and_lowest_ionisation_energies": [1.3e-13, 1.4e-13]}}, "on_G₀W₀'s_levels": {"G₀W₀_levels_[binding_eV,kinetic_eV,electrons,make-up]": [[9.8, 39.8, 2, "61% C 2p, 24% O 2p"], [10.2, 53.0, 2, "60% O 2p, 27% C 2p"], [10.6, 41.9, 2, "51% C 2p, 31% O 2p"], [12.0, 30.1, 2, "63% C 2p"], [12.5, 36.5, 4, "52% C 2p, 29% H 1s"], [13.1, 29.2, 2, "57% C 2p, 41% H 1s"], [13.7, 27.3, 8, "57% C 2p, 35% H 1s"], [14.1, 26.7, 4, "57% C 2p, 34% H 1s"], [14.1, 28.8, 2, "55% C 2p, 31% H 1s"], [15.4, 29.6, 4, "62% C 2p, 22% H 1s"], [16.0, 34.1, 2, "53% C 2p"], [18.5, 43.8, 2, "25% O 2p, 22% C 2p"], [21.8, 32.9, 4, "51% C 2s, 38% H 1s"], [22.4, 35.2, 4, "47% C 2s, 32% H 1s"], [24.7, 43.1, 2, "51% C 2s"], [30.0, 66.3, 2, "59% O 2s"], [279.3, 435.5, 12, "99% C 1s", "DFT's"], [521.9, 793.8, 2, "100% O 1s", "DFT's"]], "BEB_cross_section_Å²": {"10 eV": 0.0187, "12 eV": 0.565, "15 eV": 2.77, "20 eV": 8.14, "30 eV": 15.7, "50 eV": 21.8, "70 eV": 23.0, "100 eV": 22.2, "200 eV": 17.5, "500 eV": 10.2, "1000 eV": 6.15}, "its_peak": {"eV": 72, "Å²": 23.0}, "BEB_rate_coefficient_for_Maxwellian_electrons_m³_per_s": {"kT = 2 eV": 4.3e-16, "kT = 3 eV": 3.9e-15, "kT = 5 eV": 2.8e-14, "kT = 10 eV": 1.6e-13}, "agreement": "Its first level, at 9.84 eV, is 4% above ωB97M-V's vertical ionisation energy. Its peak is 12% above that on Hartree–Fock's levels, and its rate at kT = 3 eV is 27% above theirs."}, "in_ωB97M-V": {"dipole_moment_D": 0.88, "mean_polarisability_Å³": 15.6}, "atoms_in_ωB97X-D3(BJ)_Å": "Al 0.000 0.000 0.000; C -0.117 0.549 1.871; H 0.545 -0.075 2.497; H 0.204 1.595 2.011; H -1.133 0.447 2.288; C 1.130 0.920 -1.289; H 0.724 1.922 -1.518; H 2.147 1.082 -0.893; H 1.214 0.371 -2.240; C -3.114 -1.543 0.253; C -1.805 -2.268 -0.080; C -1.228 -2.934 1.175; C -2.042 -3.314 -1.173; O -0.873 -1.329 -0.594; H -2.947 -0.785 1.036; H -3.880 -2.246 0.617; H -3.504 -1.038 -0.644; H -1.060 -2.189 1.968; H -0.266 -3.415 0.937; H -1.911 -3.703 1.568; H -2.429 -2.829 -2.082; H -1.095 -3.815 -1.428; H -2.766 -4.077 -0.846", "run_times": ["ωB97X-D3(BJ) relaxations of a neutral species, with its vibrations, and its single points in four functionals and with spin–orbit coupling, and its ions at that structure, its Hartree–Fock orbitals and its dipole in small fields, in PySCF (23 atoms): 1,060 s on 8 vCPUs (AMD EPYC).", "ωB97X-D3(BJ) single points of a neutral and its cation, with the neutral's Hartree–Fock orbitals and G0W0 levels, in PySCF (23 atoms): 145 s on 8 vCPUs (AMD EPYC)."]}